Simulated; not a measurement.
{"formula": "SrY2O4", "space_group": "Cmcm", "property": "point defect", "of": {"defect": "Sr vacancy"}, "method": {"name": "HSE06 supercell at one k-point, with the atoms held where r²SCAN left them after a search in PBEsol, and corrected for its size", "program": "VASP 6.6.1, with our DFT code for the band gap and the permittivities, and pydefect 0.10.1 for the correction", "known_error": "This sort of defect wasn't checked systematically, but donors' levels deeper than 0.1 eV were 0.3 eV from measured ones on average, and anion vacancies' 0.5 eV; it binds localised holes less deeply than our study in r²SCAN, by up to 2 eV in the widest gaps."}, "notes": ["Charges from +2 to −2 were calculated, in a supercell of 70 atoms whose images lie 10.1 Å apart. There, at one mean-value k-point, away from Γ, VASP relaxed 30 defect structures with PBEsol, and then, with r²SCAN, the best at each charge that the defect held. A relaxation stops, often at its first step in the second functional, once it is predicted to gain under 4 meV more in the first or 8 meV in the second, and that gain is counted. One that runs out of steps may have up to 50 meV left. The size correction (after Kumagai and Oba) uses a static permittivity of 16.2 to 19.2 by axis.", "VASP then ran HSE06 on six of the defect's structures and on the perfect cell, with the atoms held. Those are the states that were stable in r²SCAN or might become so, and the hybrid hasn't tested any other charge. The valence-band top is the perfect cell's highest level, moved by r²SCAN's step from its k-point to the true top, and the gap of 4.7 eV is HSE06's by our DFT code.", "Only the nearest neighbours are listed, so longer bonds may be left out.", "The remaining notes are on the crystal's structure and ground state.", "The gap in r²SCAN is typically 20 to 30% too narrow, by our tests."], "caution": "Some of these results are doubtful; see the notes after them.", "values": {"host_band_gap_eV": 4.7, "stable_charges": [2, 1, 0, -2], "further_charges_may_be_stable": true, "transition_levels": [{"charges": "+2/+1", "above_valence_band_eV": 0.01, "below_conduction_band_eV": 4.68}, {"charges": "+1/0", "above_valence_band_eV": 1.09, "below_conduction_band_eV": 3.61}, {"charges": "0/-2", "above_valence_band_eV": 1.26, "below_conduction_band_eV": 3.44}]}, "structure": {"cell": {"a": 3.363, "b": 11.15, "c": 11.096}, "sites": [["Sr", "4c", 0, 0.1128, 0.25], ["Y", "8f", 0, 0.3669, 0.0727], ["O", "4a", 0, 0, 0], ["O", "4c", 0, 0.4545, 0.25], ["O", "8f", 0, 0.2645, 0.6087]], "relaxed_in": "r²SCAN", "starting_structure": "a calculated one from the Alexandria database"}, "ground_state": {"method": "r²SCAN", "program": "our DFT code", "energy_above_hull_meV_per_atom": 32, "magnetic_order": "none"}, "notes_on_the_results": {"notes": ["As the Fermi level rises through the gap, the defect's charge goes from +2 to +1, then 0, then −2. (+2/+1) lies 0.01 eV above the valence-band top and 4.68 eV below the conduction-band bottom. (+1/0) lies 1.09 eV above the valence-band top and 3.61 eV below the conduction-band bottom. (0/−2) lies 1.26 eV above the valence-band top and 3.44 eV below the conduction-band bottom. It takes more than one electron at once, but there the charge −1 lies 0.07 eV higher, so near that a negative U isn't shown.", "Counting from the valence-band top, the study from r²SCAN's energies, in the same gap, has (+1/−1) unsettled at 0.94 eV; (−1/−2) at 1.52 eV. That study's energy at a charge of −1 isn't plain r²SCAN's, whose self-interaction tends to spread a carrier. The trapped hole's energy is taken from its orbital, as calculated in the same structure without that carrier.", "At a charge of −2, its 6 nearest O (at first 2.44 to 2.68 Å away) move about 0.15 Å outwards. At a charge of 0, its 6 nearest O (at first 2.44 to 2.68 Å away) move by up to 0.1 Å outwards and 0.4 Å inwards, and two O have formed a bond of 1.52 Å. At a charge of +1, with one unpaired electron and 98% of the atoms' spin on two O, one O atom nearby moves 1.0 Å, and then has 1 O at 1.35 Å, while one other O atom moves 1.0 Å. At a charge of +2, one O atom nearby moves 1.0 Å, and then has 1 O at 1.51 Å, while 3 other O atoms move 0.9 Å, and 4 atoms have between them formed 2 O–O bonds of 1.51 Å.", "At a charge of +1, HSE06 leaves a force of 1.4 eV/Å, net of any in the perfect cell, on an atom, so that state might gain up to some tenths of an eV by relaxing. With self-interaction taken out, the study in r²SCAN traps a hole 1.52 eV from the valence-band top, at a charge of −1. Methods can differ by half an eV or more on such a carrier, even on one structure.", "At a charge of 0 or above, the vacancy's holes can bond the anions around it in many ways. So further starting structures brought those anions together, or moved one towards the empty site. The most promising new structures, if any, were also relaxed in r²SCAN, and count where it finds them clearly lower. A still lower one isn't ruled out. That near the valence-band top, and at so high a charge, (+2/+1) may not lie in the gap at all, given the error of the correction for the cell's size.", "The study in r²SCAN has these doubts, which the hybrid hasn't tested. With the Fermi level at the valence-band top, Y on Sr's site and a distant vacancy of Y together cost 1.5 eV less, so there this vacancy may turn into such a pair.", "In the study in r²SCAN, the last hole at a charge of +2 is bound hardly more deeply, if at all, than one that traps itself in the perfect crystal, which gains 0.62 eV with its self-interaction avoided. So it may belong or pass to the host, and that charge may not be stable. HSE06 often makes so wide a gap too narrow, by a few tenths of an eV or, in the widest, by over 2 eV, so levels may lie further from one edge or both than is given, and one just inside the true gap may be missed.", "The remaining notes are on the crystal's structure and ground state.", "The crystal lies 32 meV per atom above another structure of this formula, a measured one (COD 2002282) in space group Pnma."]}, "run_times": {"this_property": ["Our DFT code, r²SCAN single point (14 atoms, 48 k-points): 9 s on 4 vCPUs (AMD EPYC).", "Our DFT code, HSE06 single point with band energies (14 atoms, 24 k-points, bands at 1 k-point): 30 s on 16 vCPUs (AMD EPYC).", "Our DFT code, r²SCAN single point with band energies (14 atoms, 96 k-points, bands at 4 k-points): 13 s on 4 vCPUs (AMD EPYC).", "Our DFT code, r²SCAN DFPT Γ-point phonons, permittivity and Born charges with their ground state (14 atoms, 48 k-points, further k-points of its own for the field's response): 28 s on 16 vCPUs (AMD EPYC).", "pydefect, finite-size charge corrections, 38 runs: 2 to 4 s each on 4 vCPUs, summing to 90 s.", "Its runs, timed or not, include those on the perfect crystal, and the semilocal search for the defect's structures."]}}